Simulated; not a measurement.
{"formula": "K3CrPu2Se6", "space_group": "C2/m", "property": "refractive index and optical absorption", "method": {"name": "r²SCAN+rVV10 by independent particles, moved to HSE06's gap, without excitons, local fields, phonons or spin–orbit coupling", "program": "dft", "known_error": "We have no test on magnets, and in our tests on 54 other crystals with direct gaps over 1.2 eV, it missed the refractive index measured below the gap by 3% on average."}, "notes": ["Spin–orbit coupling, which is left out, splits a partly filled f shell, and may change the gap and this spectrum markedly.", "HSE06 can open a false gap in a magnetic chalcogenide, pnictide or intermetallic compound of V, Cr, Fe, Co or Ni that is really a metal, or make a real gap far too wide: in one of our tests three times the measured one.", "The onsets share the error of HSE06's gap. We have no test on such magnets, and in our tests on four magnetic dioxides of actinides HSE06 missed the measured gap by 0.3 eV on average.", "The remaining notes are on the crystal's structure and ground state.", "A partly filled 5f shell has several states in r²SCAN, and a calculation can end in one that is up to 0.1 eV per atom above the lowest, with another gap and another ranking of the magnetic orders.", "r²SCAN puts the filled 5f levels of plutonium too high and the empty ones too low, so the real gap may be much wider than r²SCAN's.", "r²SCAN+rVV10 can choose the wrong magnetic order, or give one to a crystal that really has none."], "caution": "Some of these results are doubtful; see the notes after them.", "values": {"refractive_index_at_long_wavelengths": 2.51, "electronic_permittivity": 6.28, "refractive_index_at_589_nm": 2.55, "refractive_index_at_589_nm_by_polarisation": {"nearly perpendicular to the bc plane": 2.51, "at 6° from c": 2.37, "along b": 2.88}, "birefringence_at_long_wavelengths": 0.413, "birefringence_at_589_nm": 0.512, "abbe_number": null, "onset_of_direct_absorption_at_1_per_μm_eV": 1.47, "onset_above_band_gap_eV": 0.23, "onset_of_direct_absorption_at_10_per_μm_eV": 1.79, "direct_absorption_at_589_nm_per_μm": 15, "efficiency_of_an_ideal_solar_cell_0.5_μm_thick_by_direct_absorption_percent": 24.7}, "structure": {"cell": {"a": 7.119, "b": 12.531, "c": 7.873, "beta": 107.98}, "sites": [["K", "2a", 0, 0, 0], ["K", "4g", 0, 0.3268, 0], ["Cr", "2d", 0, 0.5, 0.5], ["Pu", "4h", 0, 0.1651, 0.5], ["Se", "4i", 0.2621, 0, 0.7033], ["Se", "8j", 0.2186, 0.3476, 0.6987]], "relaxed_in": "r²SCAN+rVV10", "starting_structure": "a calculated one from the Alexandria database"}, "ground_state": {"method": "r²SCAN+rVV10", "program": "dft", "energy_above_hull_meV_per_atom": 49, "magnetic_order": "ferromagnetic"}, "notes_on_the_results": {"notes": ["Every transition is moved up by 1.05 eV, which makes the least direct gap 1.45 eV, as in HSE06. The band gap in HSE06 is 1.24 eV, and without phonons nothing is absorbed between the two.", "The transition across r²SCAN+rVV10's least direct gap, at Γ, is weak: its Kane energy 2|p|²/m is 0.09 eV, as a mean over polarisations. The first transition at that point whose mean Kane energy is 1 eV or more lies 1.67 eV higher.", "Some polarisation reaches 1 per μm at 1.45 eV, and at 1.87 eV all of them do, a spread of 0.41 eV. The first polarisation lies at 7° from a and the last perpendicular to the ab plane, 82° apart.", "Up to 8 eV, the mean ε₂, smoothed by 0.1 eV, has peaks of 3.9 at 1.9 eV, 3.5 at 3.5 eV and 5.9 at 5.2 eV.", "Light of 589 nm lies above the direct gap, so the index there is the real part of a complex one, which we haven't tested and which can change fast with the wavelength. The mean index doesn't rise from 656 nm to 486, where it is 2.79 and 2.29, so it has no Abbe number.", "Sunlight (AM1.5G) offers 38.1 mA/cm² above the band gap of 1.24 eV, of which a film 500 nm thick on a mirror, with no reflection at its front, absorbs 28.6 by direct transitions. With only the radiative loss of a perfect absorber with that gap, a film's efficiency would be 24.7%. That is as uncertain as the absorption near the edge.", "The shift exceeds the gap that it corrects, so the strength of the absorption near the edge is uncertain. Where that absorption is strong, the index is uncertain too, even at long wavelengths. In a magnet one shift for all transitions is crude, and those within an ion's own shell, which colour many such crystals, are missing. With Pu, spin–orbit coupling could lower the edge by anything from almost nothing to about 1.2 eV, and no value from this spectrum is corrected for that. If p, d or f levels of Pu form a band edge, spin–orbit coupling mixes them, which can brighten a weak or forbidden transition, though not one that parity forbids, and can shrink the spread between polarisations. r²SCAN+rVV10 misplaces the f levels of Pu, so the transitions from or to them are unreliable.", "The remaining notes are on the crystal's structure and ground state.", "The ground state's moments on plutonium are the spins alone, without the orbital moments that spin–orbit coupling brings. The real moments on plutonium, and their order, may be quite different, or they may vanish.", "A further run with spin–orbit coupling ended with markedly other moments than the ground state's, which may or may not be the coupling's doing."]}, "run_times": {"this_property": ["HSE06 single point with band energies, 2 runs (12 atoms, 3×3×3 k-mesh, bands at 8 k-points, spin-polarised): 13 to 18 min each on 16 vCPUs (Intel Xeon).", "PBEsol+U single point, 6 runs (12 atoms, 8 k-points, spin-polarised): 18 to 30 s each on 4 vCPUs (Intel Xeon), summing to 2.3 min.", "PBEsol+U search for the lowest filling of the orbitals (12 atoms, 8 k-points, spin-polarised, light settings): 12 min on 4 vCPUs (Intel Xeon).", "r²SCAN+rVV10 single point with independent-particle optics, 2 runs (12 atoms, 192 k-points, spin-polarised): 86 s (1 k-point for the optics, 45 empty bands) and 26 min (89 empty bands, k·p interpolation between the k-points) on 16 vCPUs.", "Together these used 16 vCPU-hours."]}}